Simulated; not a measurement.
{"formula": "Na2SiO3", "space_group": "Cmc2_1", "property": "quasiparticle band gap", "method": {"name": "G₀W₀ from r²SCAN, without phonons or spin–orbit coupling", "program": "dft", "known_error": "In our tests on 11 crystals to which it gave over 7 eV, G₀W₀ from r²SCAN missed the measured band gap by 0.45 eV on average and by up to 0.9, and was too wide in all five oxides and too narrow in three of four fluorides."}, "notes": ["Excitons absorb light below this gap: by some tens of meV in a covalent semiconductor, by up to several tenths of an eV in an oxide, and by 1 to 4 eV where molecular ions or separate groups, such as NO₂⁻ or VO₄³⁻, hold them.", "The DFT code gives the quasiparticle levels, and our own scripts extrapolate them in plane waves and k-points and interpolate them onto a denser mesh of k-points.", "Coordinates of k are in the reciprocal axes of the conventional cell."], "caution": "Some of these results are doubtful; see the notes after them.", "structure": {"cell": {"a": 10.514, "b": 6.064, "c": 4.795}, "sites": [["Na", "8b", 0.1654, 0.1616, 0], ["Si", "4a", 0, 0.3418, 0.4611], ["O", "4a", 0, 0.4138, 0.1223], ["O", "8b", 0.1299, 0.2116, 0.5179]], "relaxed_in": "r²SCAN", "starting_structure": "a measured one from the Crystallography Open Database"}, "values": {"band_gap_eV": 7.58, "gap_type": "indirect", "valence_top_at": "zone-boundary point k = (0, 0, 0.5)", "conduction_bottom_at": "Γ", "least_direct_gap_eV": 7.91, "least_direct_gap_at": "Γ", "numerical_error_eV": 0.1, "quasiparticle_weight_at_valence_top": 0.8, "quasiparticle_weight_at_conduction_bottom": 0.88, "gap_between_the_same_states_in_r²SCAN_eV": 4.64, "gap_between_the_same_states_with_bare_exchange_eV": 13.9}, "ground_state": {"method": "r²SCAN", "program": "dft", "energy_above_hull_meV_per_atom": 0, "band_gap_eV": 4.64, "magnetic_order": "none"}, "notes_on_the_results": {"notes": ["Those differ slightly, which adds to the error of any difference between the runs, and can by itself fail a check.", "On 48 k-points, with the screening and the empty bands cut off at 100 eV, G₀W₀'s gap is an unconverged 6.92 eV. Extrapolating the mesh, from 32 and 48 points, changes that by 0.00 eV. Extrapolating the basis, by runs with harder PAW files and cutoffs of up to 260 eV on a coarser mesh, and by a remainder that is fitted to higher cutoffs in small cells, changes it by +0.67 eV. The numerical error is about ±0.10 eV, mostly from the basis.", "Leaving out phonons usually makes so wide a gap wider than the real one, but G₀W₀ itself can fall short here, and the two errors then partly cancel: against measured gaps with the phonons' narrowing removed, G₀W₀ from r²SCAN was 0.3 eV too narrow in MgO and 0.9 in LiF."]}, "run_times": {"this_property": ["G₀W₀@r²SCAN quasiparticle energies with their ground state, 3 runs (12 atoms, 387 bands, 100 eV screening cutoff): from 14 s (6 k-points) to 77 s (48 k-points) on 4 vCPUs (Intel Xeon), summing to 2.2 min.", "G₀W₀@r²SCAN quasiparticle energies with their ground state, 3 runs (12 atoms, 6 k-points): from 2.6 min (413 bands, 105 eV screening cutoff) to 29 min (1,495 bands, 260 eV screening cutoff) on 4 vCPUs (Intel Xeon), summing to 38 min.", "r²SCAN single point with band energies (12 atoms, 72 k-points, bands at 14 k-points): 10 s on 4 vCPUs (Intel Xeon).", "Together these used 2.7 vCPU-hours."]}}